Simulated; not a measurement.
{"formula": "HfPdPtAu", "space_group": "I-4m2", "property": "electric field gradients and quadrupole couplings", "method": {"name": "r²SCAN", "program": "our DFT code", "known_error": "These runs use's own PAW data, which differ from the ground state's."}, "notes": ["The gradients are for atoms at rest. Vzz is the tensor's principal value of largest size. A coupling is the size of eQVzz/h, for the isotope's tabulated quadrupole moment Q (Stone, IAEA, INDC(NDS)-0833, 2021).", "Spin–orbit coupling is left out, which can move the gradients at and beside Hf, Pt and Au. In our tests it moved some heavy elements' by next to nothing, and Bi's in Bi₂Se₃ by over half."], "caution": "Some of these results are doubtful; see the notes after them.", "values": {"sites": {"Hf": {"Vzz_1e21_V_per_m2": -6.71, "asymmetry": 0.0, "isotope": "177Hf", "quadrupole_coupling_size_MHz": 547, "highest_NQR_line_MHz": 117}, "Pd": {"Vzz_1e21_V_per_m2": 2.0, "asymmetry": 0.0, "isotope": "105Pd", "quadrupole_coupling_size_MHz": 32.0, "highest_NQR_line_MHz": 9.59}, "Pt": {"Vzz_1e21_V_per_m2": null}, "Au": {"Vzz_1e21_V_per_m2": -19.4, "asymmetry": 0.0, "Vzz_axis": "along c", "isotope": "197Au", "quadrupole_coupling_size_MHz": 256, "highest_NQR_line_MHz": 128}}}, "structure": {"cell": {"a": 4.06, "c": 8.043}, "sites": [["Hf", "2a", 0, 0, 0], ["Pd", "2c", 0, 0.5, 0.25], ["Pt", "2d", 0, 0.5, 0.75], ["Au", "2b", 0, 0, 0.5]], "relaxed_in": "r²SCAN", "starting_structure": "a calculated one from the Alexandria database"}, "ground_state": {"method": "r²SCAN", "program": "our DFT code", "energy_above_hull_meV_per_atom": 10, "magnetic_order": "none"}, "notes_on_the_results": {"notes": ["In 10²¹ V/m², Vzz comes out as −0.14 (asymmetry 0.00) at Pt. That isn't given as a value, since it changes much with the k-points.", "By Löwdin's projections in our DFT code, Au's d orbitals hold 9.58 electrons, and dxy + dx²−y² − (dxz + dyz)/2 − dz² is −0.06, with z along the axis of Vzz. These counts move charge from anions to cations, so they compare only between sites with like neighbours, and to about 0.03 electron. A positive imbalance makes Vzz more positive, but uneven p orbitals, which aren't counted, often outweigh it.", "The gradient at Pd is what is left of large parts that cancel. In our repeats of gradients over 0.3 × 10²¹ V/m² that passed our other checks, our DFT code's and VASP's sizes differed by over a quarter at 3 of 36 sites of Pd.", "The gradient at Au is less sure than the known error says. Those of linear gold(I) were 11 to 38% too small, and those of square-planar gold(III) up to 1.9 mm/s off, most of all where the measured one is near zero.", "At Hf and Pd, a coarser mesh of k-points may change the gradient by up to a quarter, or by 0.04 × 10²¹ V/m² where it is small."]}, "run_times": {"this_property": ["Our DFT code, r²SCAN single point with electric field gradients (4 atoms, 16,000 k-points): 2.6 min on 4 vCPUs (Intel Xeon).", "Our DFT code, r²SCAN single point with electric field gradients on a coarser k-mesh as a check (4 atoms, 6,400 k-points): 56 s on 4 vCPUs (Intel Xeon).", "Our DFT code, r²SCAN single point (4 atoms, 3,456 k-points): 43 s on 4 vCPUs (AMD EPYC).", "Together these used 17 vCPU-minutes."]}}